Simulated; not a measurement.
{"film": "amorphous In–Ga–Zn oxide (In:Ga:Zn = 2:1:3)", "defect": "an oxygen vacancy", "method": "Plane-wave PAW DFT in VASP 6.6.1, with the potentials In_d, Ga_d_GW, Zn, O and H, at 450 eV, in a periodic amorphous cell of about 72 metal atoms, made self-consistent at the one k-point (¼, ¼, ¼). Each run begins with a rough one in PBEsol, which in a charged cell gives a BRMIX warning, as it starts from neutral atoms. Every run is a single point at a structure that r²SCAN relaxed in our DFT code, in a cell that a learned potential had quenched. A defect's structure is a minimum from a search about one site. It needn't be the lowest there, nor its charge the stable one. The cell has one defect for about 100 O, and a uniform background cancels any charge. Its O are matched to the perfect film's by the least movement, which also names any vacant site, and a distance from the defect is from the nearest of that site and its H. r²SCAN and LAK are meta-GGAs, and HSE06 is a screened hybrid. A shift is a core electron's binding energy, as XPS sees it, less its element's mean in the perfect cell. An initial-state shift has no hole, and is that of the depth of r²SCAN's 1s level, for the metals too. A shift with the hole comes from the cost in total energy of taking an electron from one atom's O 1s, In 3d, Ga 2p or Zn 2p shell and out of the cell, while the valence electrons relax, without spin, and the atoms and the other core electrons are held. That cost less the 1s level's depth is set against its mean over eight O, or two atoms of that metal, drawn at random from the perfect cell, and the difference is added to the initial-state shift. A defect's cell is aligned with the perfect one on the levels of the half of the atoms that lie furthest from the defect. The atoms described are any hydroxyl's O, the nearest metal to any H on metal and, where electrons are trapped, the nearby metal or pair of metals whose spheres gain most s electrons in r²SCAN. Beside an H, those must also match the metals that hold the electrons in our DFT code. If that leaves no O or no metal, the most changed one is added, which is that within 4 Å whose 1s level the defect moves most, up or down. In, Ga and Zn count as bonded to O within 2.65, 2.35 and 2.5 Å, and to H within 2.45, 2.2 and 2.25, and H to O within 1.3.", "film's_making": "The film is modelled by 7 cubic, periodic and stoichiometric cells of 162 atoms, with no surface and no hydrogen of their own. A learned potential cooled each from a melt, at 10 K/ps from 1,900 to 700 K, at no pressure. 3 more of this film's cells were dropped for beginning to crystallise. r²SCAN relaxed the cells to zero pressure, though a cube keeps a shear stress of about 1 GPa, and aged them: it put a vacancy (neutral, and +2) or a proton at each O, or a hydride beside each metal atom, relaxed, undid that and relaxed again, and kept any form that was over 0.04 eV lower with no O–O or metal–metal bond. A wider search can still find lower ones. A sputtered or ALD film isn't made so, and its structure may differ.", "known_errors": "An initial-state shift can have the wrong sign beside a defect: in our first 450 or so defects, r²SCAN's hole added 0.4 to 1.0 eV at a hydroxyl, and took 0.3 to 1.0 eV from a metal with trapped electrons, 0.2 ± 0.1 from a hydride's metal and 0.1 ± 0.2 from an O beside a vacancy. Beside a charged defect that was alone, with no free carriers, the shifts would be roughly 0.2 eV higher for each positive charge and lower for each negative one, which can be 100% of them, and that isn't added. The few drawn atoms leave the zero of the shifts with a hole unsure by about 0.04 eV, or 8% of a shift of 0.5 eV. In five defects' cells, a cutoff of 600 eV or four k-points moved r²SCAN's shifts by at most 0.01 eV, or 2% of their mean size. Between gases, such shifts were within about 5% of those of PySCF with all electrons, though each metal had only two or three gases. No larger cell was tried, and no second code has repeated a film.", "lab_check": "Against hydroxyls' measured O 1s shifts in eight crystalline hydroxides and oxyhydroxides, r²SCAN's were 14% (0.16 eV) off on average, mostly too small, which passes our bar of 25%. LAK's and HSE06's were 12% off. In amorphous InGaZnO₄, ZnGa₂O₄ and ZnAl₂O₄, seven separations of O 1s from a metal's line, less the same in that metal's own oxide, were 92% (0.23 eV) off in r²SCAN, which misses that bar, though the sources themselves scatter by 0.1 to 0.3 eV. The shifts of metal–metal bonds in GaSe and InSe had the right sign and were 33% too small, but are too few for a test. No shift at a vacancy or a hydride was checked.", "series": "XPS shifts: oxygen vacancies in amorphous In–Ga–Zn oxide (In:Ga:Zn = 2:1:3)", "cell": {"name": "cell 2, site 161", "atoms_with_no_defect": "In24 Ga12 Zn36 O90", "side_Å": 12.63, "film's_density_g/cm³": 6.06}, "charge": "0", "metals_about_the_vacant_site_in_the_perfect_film": "InGa2Zn", "atoms_within_4_Å_of_the_defect_or_described_below,_by_their_numbers_in_this_cell,_xyz_in_Å": "the vacant site: 0.00 0.00 0.00; Ga 34: -0.49 -1.40 -0.44; In 18: 0.66 -0.14 1.82; Zn 53: -1.62 1.20 0.09; Ga 25: 2.26 0.05 -0.90; O 123: 1.10 -0.28 -2.28; O 107: -1.21 0.99 2.14; O 117: 2.51 -0.56 0.77; O 160: -0.99 2.03 -1.65; O 115: -1.66 -1.20 -1.96; O 86: 2.19 1.94 -0.74; O 147: -1.76 -2.39 0.68; O 142: 0.62 -2.77 -1.11; In 21: -0.91 0.51 -3.05; O 143: -3.38 0.13 -0.01; O 104: 0.73 -2.13 2.54; O 148: 1.85 1.39 2.68; In 16: 0.64 3.29 -1.21; O 131: 0.29 3.54 0.81; Zn 59: 1.22 -2.12 -2.92; In 2: -3.29 -1.17 1.64; O 150: -2.71 2.77 0.51; Zn 56: -0.94 -2.92 2.43; In 12: 2.27 2.90 1.35", "about_this_form": ["In r²SCAN this form's highest filled level lies 0.3 to 0.7 eV under the conduction edge. "], "atoms": [{"line": "O 1s of atom 117", "is": "the most changed O within 4 Å", "neighbours_(and_how_many_O_each_metal_has)": "Ga at 1.79 Å (4 O), In at 2.13 Å (5 O), In at 2.17 Å (4 O)", "from_the_defect_Å": 2.68, "in_the_perfect_film": "Ga at 1.82 Å (5 O), In at 2.09 Å (5 O), In at 2.17 Å (5 O)", "moved_from_there_Å": 0.2, "initial-state_shift_in_r²SCAN_eV": -0.3, "of_which_the_change_from_the_perfect_film_eV": 0.31, "shift_with_the_hole_eV": {"r²SCAN": -0.34, "LAK": -0.33, "HSE06": -0.35}}, {"line": "Ga 2p of atom 34", "is": "a metal with a share of the trapped electrons", "neighbours": "O at 1.89, 1.93 and 1.96 Å; nearest metal In at 2.83 Å", "from_the_defect_Å": 1.55, "in_the_perfect_film": "O at 1.83, 1.84, 1.86 and 1.87 Å; nearest metal Zn at 2.84 Å", "moved_from_there_Å": 0.3, "s_electrons_gained_in_r²SCAN": 0.1, "initial-state_shift_in_r²SCAN_eV": 0.14, "of_which_the_change_from_the_perfect_film_eV": -0.01, "shift_with_the_hole_eV": {"r²SCAN": -0.5, "LAK": -0.52, "HSE06": -0.54}}, {"line": "In 3d of atom 18", "is": "a metal with a share of the trapped electrons", "neighbours": "O at 2.12, 2.12, 2.17 and 2.21 Å; nearest metal Ga at 2.83 Å", "from_the_defect_Å": 1.94, "in_the_perfect_film": "O at 2.09, 2.10, 2.17, 2.18 and 2.18 Å; nearest metal Zn at 3.14 Å", "moved_from_there_Å": 0.28, "s_electrons_gained_in_r²SCAN": 0.05, "initial-state_shift_in_r²SCAN_eV": 0.11, "of_which_the_change_from_the_perfect_film_eV": 0.18, "shift_with_the_hole_eV": {"r²SCAN": -0.33, "LAK": -0.39, "HSE06": -0.4}}], "other_atoms_within_4_Å": {"columns": "the atom (and its neighbours), its distance from the defect in Å, its initial-state shift in r²SCAN, and the change in that from the perfect film, in eV", "rows": ["Zn 53 (4 O, was 5 O) 2.02 0.27 0.34", "Ga 25 (4 O, was 5 O) 2.43 0.01 0.10", "O 123 (InGaZn) 2.55 -0.12 0.12", "O 107 (In2Zn2) 2.65 -0.17 0.19", "O 160 (In2Zn, was In3Zn) 2.79 0.18 -0.01", "O 115 (InGaZn2) 2.83 0.20 -0.10", "O 86 (In2GaZn) 3.02 0.32 0.07", "O 147 (InGaZn2) 3.04 0.35 -0.28", "O 142 (InGaZn) 3.05 -0.11 -0.30", "In 21 (5 O) 3.22 0.10 -0.05", "O 143 (In2Zn2) 3.39 0.05 -0.02", "O 104 (InZn2) 3.39 -0.26 -0.16", "O 148 (In2Zn) 3.54 -0.18 -0.02", "In 16 (5 O) 3.57 0.12 -0.04", "O 131 (In3Zn) 3.64 -0.15 -0.02", "Zn 59 (4 O) 3.81 -0.20 -0.02", "In 2 (5 O) 3.86 0.23 -0.09", "O 150 (InZn3) 3.91 -0.54 -0.09", "Zn 56 (4 O) 3.91 0.19 -0.13", "In 12 (5 O) 3.92 0.34 0.04"]}, "initial-state_shifts_in_r²SCAN_of_the_cell's_89_O": {"mean_change_from_the_perfect_film_of_the_13_within_4_Å_eV": -0.02, "greatest_eV": {"here": 0.85, "at_the_same_sites_in_the_perfect_film": 0.79}, "number_over_+0.8_eV": {"here": 3, "at_the_same_sites_in_the_perfect_film": 0}}, "mean_seconds_for_one_hole_on_16_vCPUs,_with_the_last_two_starting_from_r²SCAN's_orbitals": {"the start in PBEsol": 288, "r²SCAN": 480, "LAK": 653, "HSE06": 3171}, "run_times": ["r²SCAN ground state, with core levels and field gradients, in VASP, 2 runs (161 to 162 atoms): 601 to 1,687 s each on 16 vCPUs (AMD EPYC, Intel Xeon).", "single points with a core hole in r²SCAN, then LAK, then HSE06, in VASP, 3 runs (161 atoms): 4,177 to 5,253 s each on 16 vCPUs (AMD EPYC, Intel Xeon).", "LAK ground state, with core levels and field gradients, in VASP (161 atoms): 694 s on 16 vCPUs (AMD EPYC).", "HSE06 ground state, with core levels and field gradients, in VASP (161 atoms): 2,072 s on 16 vCPUs (AMD EPYC)."]}